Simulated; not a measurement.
{"formula": "RbK4CuO2Se", "space_group": "P4/mmm", "property": "relaxed structure and formation energy", "method": {"name": "r²SCAN+rVV10", "program": "dft"}, "notes": ["A learned potential took the relaxation's first steps, and DFT finished it. No distortion of lower symmetry was looked for, except any that an order of spins or orbitals brings, so the crystal may be unstable against one.", "The hull is built from a list of measured and predicted phases of these elements, in the same method. Most of those were relaxed by a learned potential and then loosely by DFT, which in a few left the potential's cell as it was.", "In our tests the cohesive energies of 22 transition metals missed by 0.4 eV per atom on average, and a compound carries its elements' errors in proportion.", "Our list of phases has no other structure of this formula, so none was compared.", "r²SCAN binds monovalent Cu in oxides too weakly against divalent Cu and the metal, by about 0.1 eV for each Cu atom in our test against measurement. So it makes Cu₂O unstable against CuO and Cu, though the real one is stable.", "r²SCAN+rVV10 puts Cu's and Ag's filled d levels too high, so such a compound's gap is typically 0.6 to 1.1 eV too narrow, and can close."], "values": {"formation_energy_eV_per_atom": -1.249, "energy_above_hull_meV_per_atom": 0, "cohesive_energy_eV_per_atom": 3.14, "band_gap_eV": 1.39, "gap_is_direct": false, "least_direct_gap_eV": 1.42, "density_g_per_cm3": 2.81, "volume_Å3_per_atom": 27.38, "magnetic_order": "none", "dimensions_of_bonding": 3, "is_polar": false, "nearest_neighbours_Å": {"Cu–O": 1.78, "K–O": 2.64, "Rb–O": 2.73, "K–Se": 3.5}, "neighbours": {"Rb": "2 O at 2.73 Å (180° apart), 8 K at 3.50 Å and 4 Se at 3.70 Å [RbO₂Se₄ octahedron]", "K": "2 O at 2.64 Å (162° apart), 2 Cu at 3.40 Å, 2 Rb at 3.50 Å and 2 Se at 3.50 Å", "Cu": "2 O at 1.78 Å (180° apart)", "O": "1 Cu at 1.78 Å, 4 K at 2.64 Å and 1 Rb at 2.73 Å [OCuK₄Rb octahedron, angles 81 to 99°]", "Se": "8 K at 3.50 Å and 4 Rb at 3.70 Å [SeK₈Rb₄ cuboctahedron]"}, "shortest_distances_of_other_pairs_Å": {"K–K": 3.7}, "lowest_mixture_of_other_formulas": [{"formula": "K5CuO2Se", "space_group": "P4/mmm", "share_of_atoms": 0.8, "formation_energy_eV_per_atom": -1.257, "structure_is_from": "Alexandria"}, {"formula": "Rb5CuO2Se", "space_group": "P4/mmm", "share_of_atoms": 0.2, "formation_energy_eV_per_atom": -1.21, "structure_is_from": "Alexandria"}], "energy_above_that_mixture_meV_per_atom": -2}, "structure": {"cell": {"a": 5.227, "c": 9.019}, "sites": [["Rb", "1a", 0, 0, 0], ["K", "4i", 0, 0.5, 0.2581], ["Cu", "1b", 0, 0, 0.5], ["O", "2g", 0, 0, 0.3028], ["Se", "1c", 0.5, 0.5, 0]], "relaxed_in": "r²SCAN+rVV10", "before_relaxation": {"source": "a calculated one from the Open Quantum Materials Database", "space_group": "P4/mmm", "cell": {"a": 5.259, "c": 9.072}, "sites": [["Rb", "1a", 0, 0, 0], ["K", "4i", 0, 0.5, 0.2572], ["Cu", "1b", 0, 0, 0.5], ["O", "2g", 0, 0, 0.3024], ["Se", "1c", 0.5, 0.5, 0]]}}, "notes_on_the_results": {"notes": ["The formation energy is relative to bcc Rb, bcc K, fcc Cu, O₂ molecules and trigonal Se.", "No moments survive from a start with parallel spins.", "The band gap is indirect, from Z to Γ. The least direct gap lies at Γ."], "on_the_method": {"known_error": "On compounds with a large volume per atom in our tests, it missed measured formation enthalpies by 0.06 eV per atom and volumes by 1.7% on average. Its competing phases and elements may have used any of our builds. Put on one zero, their energies agreed within 0.13 meV per atom in nine of ten, but about one magnetic run in fifty ended in another state."}}, "run_times": {"relaxation_and_ground_state": ["The learned potential PET-MAD, first guess at the structure, which DFT may not use (9 atoms): 11 s on 4 vCPUs (Intel Xeon).", "r²SCAN+rVV10 single point, 2 runs (9 atoms): 8 s (36 k-points, spin-polarised) and 17 s (150 k-points) on 4 vCPUs.", "r²SCAN+rVV10 relaxation (9 atoms, 36 k-points, 5 steps): 11 s on 4 vCPUs (AMD EPYC).", "r²SCAN+rVV10 single point with band energies, 2 runs (9 atoms, 36 k-points): 10 s (bands at 22 k-points) and 14 s (bands at 44 k-points) on 4 vCPUs (AMD EPYC).", "Together these used 4.7 vCPU-minutes."]}}